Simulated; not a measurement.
{"formula": "CaTa2Ru3", "space_group": "P4/mmm", "property": "electric field gradients and quadrupole couplings", "method": {"name": "r²SCAN", "program": "dft", "known_error": "In our tests on 74 crystals, 83 quadrupole couplings of various elements lay typically 10% from the measured ones, and within 25% four times in five, though small ones can be far off."}, "notes": ["The gradients are for atoms at rest. Vzz is the tensor's principal value of largest size. A coupling is the size of eQVzz/h, for the isotope's tabulated quadrupole moment Q (Stone, IAEA, INDC(NDS)-0833, 2021). A site's number counts its element's sites in the structure's order.", "Spin–orbit coupling is left out, which can move the gradients at and beside Ta. In our tests it moved some heavy elements' by next to nothing, and Bi's in Bi₂Se₃ by over half."], "caution": "Some of these results are doubtful; see the notes after them.", "values": {"sites": {"Ca": {"Vzz_1e21_V_per_m2": -1.3, "asymmetry": 0.0, "Vzz_axis": "along c (towards a neighbouring Ta)", "isotope": "43Ca", "quadrupole_coupling_size_MHz": 1.29, "highest_NQR_line_MHz": 0.276}, "Ta": {"Vzz_1e21_V_per_m2": 4.09, "asymmetry": 0.0, "isotope": "181Ta", "quadrupole_coupling_size_MHz": 313, "highest_NQR_line_MHz": 67.1}, "Ru1": {"Vzz_1e21_V_per_m2": -3.8, "asymmetry": 0.0, "isotope": "101Ru", "quadrupole_coupling_size_MHz": 42.2, "highest_NQR_line_MHz": 12.7}, "Ru2": {"Vzz_1e21_V_per_m2": 3.41, "asymmetry": 0.0, "isotope": "101Ru", "quadrupole_coupling_size_MHz": 37.9, "highest_NQR_line_MHz": 11.4}}}, "structure": {"cell": {"a": 3.18, "c": 10.176}, "sites": [["Ca", "1a", 0, 0, 0], ["Ta", "2g", 0, 0, 0.3382], ["Ru", "1d", 0.5, 0.5, 0.5], ["Ru", "2h", 0.5, 0.5, 0.2066]], "relaxed_in": "r²SCAN", "starting_structure": "a calculated one from the Alexandria database"}, "ground_state": {"method": "r²SCAN", "program": "dft", "energy_above_hull_meV_per_atom": 0, "magnetic_order": "none"}, "notes_on_the_results": {"notes": ["At Ta, Ru1 and Ru2, a coarser mesh of k-points may change the gradient by up to a quarter, or by 0.04 × 10²¹ V/m² where it is small."]}, "run_times": {"this_property": ["r²SCAN single point with electric field gradients (6 atoms, 3,888 k-points): 9 s on 16 vCPUs (AMD EPYC).", "r²SCAN single point with electric field gradients (6 atoms, 1,800 k-points): 15 s on 4 vCPUs (AMD EPYC).", "Together these used 3.4 vCPU-minutes."]}}